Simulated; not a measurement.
{"formula": "Y2CrPt4Ge3", "space_group": "P-4m2", "property": "magnetic ground state among collinear orders", "method": {"name": "r²SCAN", "program": "dft", "known_error": "On metals of V to Ni other than oxides and halides in our tests, it told rightly whether a magnet has a net moment or is an antiferromagnet in 82 of 96, made strong magnets' net moments 14% too large on average, and gave moments to 13 of 22 that have no magnetic order. Its competing phases and elements may have used any of our builds. Put on one zero, their energies agreed within 0.13 meV per atom in nine of ten, but about one magnetic run in fifty ended in another state."}, "notes": ["The moments are spins alone, and a site's is that within a sphere whose radius is about 0.4 of its atom's shortest bond.", "The values with spin–orbit coupling rest on a further run, with no atom moved and the spins started along c. All the others leave it out.", "r²SCAN puts the magnetic metals Cr, Fe and Co too low in energy beside many of their compounds, so one that has been made can seem unstable, most of all where that element is among its competing phases.", "Plain r²SCAN's moments in the antiferromagnetic metals that we tested were about right where the measured ones are large, but 1 to 2 μB too high where those are about 2 μB or less. Plain r²SCAN also gives moments, small or large, to many metals that have no magnetic order."], "caution": "Some of these results are doubtful; see the notes after them.", "structure": {"cell": {"a": 4.181, "c": 10.494}, "sites": [["Y", "2g", 0, 0.5, 0.2536], ["Cr", "1a", 0, 0, 0], ["Pt", "1c", 0.5, 0.5, 0.5], ["Pt", "1d", 0, 0, 0.5], ["Pt", "2g", 0, 0.5, 0.8629], ["Ge", "1b", 0.5, 0.5, 0], ["Ge", "2g", 0, 0.5, 0.635]], "relaxed_in": "r²SCAN", "starting_structure": "a calculated one from the Alexandria database"}, "values": {"magnetic_order": "antiferromagnetic", "kind_of_order_is_decided_in_this_method": true, "net_moment_μB_per_formula_unit": 0.0, "site_moments_μB": {"Cr": [3.14, -3.14]}, "with_spin_orbit": {"sizes_of_spin_moments_μB": {"Cr": 3.12}}, "without_it_on_the_same_k_points": {"sizes_of_spin_moments_μB": {"Cr": 3.14}}, "list_of_orders": [{"order": "the ground state's order (spins opposed in all of the Cr–Cr pairs at 4.18 Å and all at 10.49 Å)", "energy_meV_per_magnetic_atom": -275}, {"order": "spins opposed in all of the Cr–Cr pairs at 4.18 Å and none at 10.49 Å", "energy_meV_per_magnetic_atom": -247}, {"order": "spins opposed in half of the Cr–Cr pairs at 4.18 Å and all at 10.49 Å", "energy_meV_per_magnetic_atom": -109}, {"order": "parallel spins", "energy_meV_per_magnetic_atom": 0}]}, "ground_state": {"method": "r²SCAN", "program": "dft", "energy_above_hull_meV_per_atom": 57}, "notes_on_the_results": {"notes": ["By their coarse meshes of k-points, the list's energies can be several meV off.", "Spins are opposed in all of the Cr–Cr pairs at 4.18 Å and in none at 5.91 Å. The spins form alternating (111) layers, 2.8 Å apart.", "This is the lowest state found from 12 collinear starts. The list's distances and energies, per Cr, are from rougher runs with fewer k-points, on one structure close to the final one. With the two compared states relaxed and with the full k-points, this state lies 216 meV per Cr below parallel spins. The list leaves out further states, from +3.8 up."]}}